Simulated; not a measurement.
{"formula": "LaAlO3", "space_group": "R-3c", "property": "relaxed structure and ground state", "method": {"name": "optB88-vdW", "program": "VASP 6.6.1", "in_general": "The crystal is relaxed with density functional theory in VASP, a plane-wave PAW code, using optB88-vdW, a nonlocal van der Waals functional, with spin. DFT starts from a learned potential's guess (PET-MAD or PET-OMat) where that lies near the starting structure, and from the starting structure too where the guess goes far. A few collinear magnetic orders are tried wherever a moment survives, and the relaxation keeps the starting symmetry unless such an order lowers it. All this is at 0 K, for perfectly ordered crystals, without zero-point energy, spin–orbit coupling or a Hubbard U. VASP gives the energies, forces and stresses, and our own optimiser moves the atoms and the cell, with the stress corrected for the finite cutoff."}, "values": {"volume_Å3_per_atom": 11.05, "density_g_per_cm3": 6.43, "formation_energy_eV_per_atom": -3.636, "band_gap_eV": 4.0, "least_direct_gap_eV": 4.06, "magnetic_order": "none"}, "structure": {"cell": {"a": 5.393, "c": 13.155}, "sites": [["La", "6a", 0, 0, 0.25], ["Al", "6b", 0, 0, 0], ["O", "18e", 0.4663, 0, 0.25]], "relaxed_in": "optB88-vdW", "starting_structure": "a measured one from the Crystallography Open Database", "before_relaxation": {"space_group": "R-3c", "cell": {"a": 5.36, "c": 13.086}, "sites": [["La", "6a", 0, 0, 0.25], ["Al", "6b", 0, 0, 0], ["O", "18e", 0.4719, 0, 0.25]]}}, "measured": ["Measured at an unlisted temperature: a = 5.360 Å and c = 13.086 Å (Journal of Physics: Condensed Matter 12, 349, 2000; COD 1521190). The relaxed volume is 1.8% larger. In the measured cell, the relaxed fractional coordinates put every atom within 0.03 Å of its measured place."], "notes_on_the_results": {"notes": ["Relaxed LaAlO₃: space group R-3c, 10 atoms in the primitive cell, 11.05 Å³ per atom, 6.43 g/cm³", "Neighbours: La has 12 O (3 at 2.52, 6 at 2.70 and 3 at 2.88 Å) [LaO₁₂ cuboctahedron]. Al has 6 O at 1.91 Å [AlO₆ octahedron]. O has 2 Al at 1.91 Å (169° apart) and 4 La (1 at 2.52, 2 at 2.70 and 1 at 2.88 Å). The shortest La–Al distance is 3.29 Å, La–La 3.81 Å and Al–Al 3.81 Å.", "Formation energy: −3.636 eV per atom, from double hcp La (space group P6_3/mmc), fcc Al (space group Fm-3m) and O₂ molecules.", "Magnetism: no moments survive from a start with parallel spins.", "Band gap (optB88-vdW): 4.00 eV, indirect, from the zone-boundary point k = (0, 0.5, 1) to Γ. The least direct gap is 4.06 eV, at Γ. Here k is in the reciprocal axes of the conventional cell."]}, "run_times": {"this_calculation": ["VASP, optB88-vdW single point, 2 runs (10 atoms): 67 s (6×6×6 k-mesh) and 70 s (50 k-points, spin-polarised, light settings) on 16 vCPUs (AMD EPYC).", "The learned potential PET-OMat, finite-difference Hessian to precondition DFT's relaxation (10 atoms): 8 s on 4 vCPUs (AMD EPYC).", "VASP, optB88-vdW relaxation (10 atoms, 50 k-points, 7 steps): 3.2 min on 16 vCPUs (AMD EPYC).", "VASP, optB88-vdW single point with band energies (10 atoms, 108 k-points, bands at 73 k-points): 89 s on 16 vCPUs (Intel Xeon).", "Together these used 1.9 vCPU-hours."]}}